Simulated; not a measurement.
{"formula": "K2Sn2Ge2O7", "space_group": "P-3m1", "property": "band gap", "method": {"name": "HSE06, without phonons or spin–orbit coupling, but for the values that name the coupling", "program": "dft", "known_error": "In our tests on 31 oxides and halides of Zn, Cd, Ga, In, Ge, Sn or Sb, HSE06's gap was nearly always narrower than the measured one, by 0.55 eV on average."}, "notes": ["HSE06's band edges were sought on its k-mesh, at points where the ground state's bands lie at or near their edges, and where its own levels pointed to a narrower gap. So a place that symmetry doesn't fix is usually taken from those bands, and is only rough.", "The change that spin–orbit coupling makes to the gap is from HSE06 made self-consistent with it.", "Coordinates of k are in the reciprocal axes of the conventional cell."], "values": {"band_gap_eV": 3.31, "gap_type": "indirect", "valence_top_at": "Γ", "conduction_bottom_at": "K", "least_direct_gap_eV": 4.06, "least_direct_gap_at": "near k = (0.31, 0.31, 0)", "band_gap_with_spin_orbit_eV": 3.3, "least_direct_gap_with_spin_orbit_eV": 4.06}, "structure": {"cell": {"a": 5.713, "c": 7.824}, "sites": [["K", "2d", "1/3", "2/3", 0.4082], ["Sn", "2d", "1/3", "2/3", 0.8698], ["Ge", "2c", 0, 0, 0.2244], ["O", "1a", 0, 0, 0], ["O", "6i", 0.1675, 0.8325, 0.7054]], "relaxed_in": "r²SCAN", "starting_structure": "a calculated one, made by putting other elements into a structure from the Materials Project or the Crystallography Open Database and relaxing it with the learned potential PET-OMat"}, "ground_state": {"method": "r²SCAN", "program": "dft", "energy_above_hull_meV_per_atom": 0, "band_gap_eV": 2.84, "band_gap_with_spin_orbit_eV": 2.84, "magnetic_order": "none"}, "notes_on_the_results": {"notes": ["The remaining notes are on the crystal's structure and ground state.", "The crystal's relaxation began in space group P-3 with 13 atoms in the primitive cell, and ended within 0.03 Å of the higher symmetry of space group P-3m1."]}, "run_times": {"this_property": ["HSE06 single point with band energies, 2 runs (13 atoms): 9 s (18 k-points, bands at 1 k-point) and 26 s (48 k-points, bands at 6 k-points) on 16 vCPUs (AMD EPYC).", "HSE06+SOC single point with band energies (13 atoms, 18 k-points, bands at 1 k-point): 50 s on 16 vCPUs (AMD EPYC).", "Together these used 23 vCPU-minutes."]}}